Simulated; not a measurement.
{"formula": "Sr2Fe2OS2F2", "space_group": "I4/mmm", "property": "magnetic ground state among collinear orders", "method": {"name": "r²SCAN", "program": "dft", "known_error": "On insulators without a U in our tests, it told rightly whether a magnet has a net moment or is an antiferromagnet in 124 of 135, missed measured ordered moments by 0.4 μB on average, and gave an order to 9 of 22 that really have none. Its competing phases and elements may have used one too. Put on one zero, their energies agreed within 0.13 meV per atom in nine of ten, but about one magnetic run in fifty ended in another state."}, "notes": ["The moments are spins alone, and a site's is that within a sphere whose radius is about 0.4 of its atom's shortest bond."], "caution": "Some of these results are doubtful; see the notes after them.", "values": {"magnetic_order": "antiferromagnetic", "kind_of_order_is_decided_in_this_method": true, "net_moment_μB_per_formula_unit": 0.0, "site_moments_μB": {"Fe": [3.21, -3.21], "S": [0.15, -0.15, 0.0]}, "list_of_orders": [{"order": "the ground state's order (spins opposed in half of the Fe–Fe pairs at 2.84 Å, half at 4.01 Å and half at 9.04 Å)", "energy_meV_per_magnetic_atom": -56}, {"order": "spins opposed in half of the Fe–Fe pairs at 2.84 Å, all at 4.01 Å and none at 9.04 Å", "energy_meV_per_magnetic_atom": -31}, {"order": "spins opposed in half of the Fe–Fe pairs at 2.84 Å, all at 4.01 Å and all at 9.04 Å", "energy_meV_per_magnetic_atom": -31}, {"order": "spins opposed in all of the Fe–Fe pairs at 2.84 Å, none at 4.01 Å and none at 9.04 Å", "energy_meV_per_magnetic_atom": -5.2}, {"order": "parallel spins", "energy_meV_per_magnetic_atom": 0}]}, "structure": {"cell": {"a": 4.013, "c": 18.081}, "sites": [["Sr", "4e", 0, 0, 0.1708], ["Fe", "4c", 0, 0.5, 0], ["O", "2a", 0, 0, 0], ["S", "4e", 0, 0, 0.4071], ["F", "4d", 0, 0.5, 0.25]], "relaxed_in": "r²SCAN", "starting_structure": "a measured one from the Crystallography Open Database"}, "measured": ["The measured magnetic order is antiferromagnetic, two-k, with (1/2, 0, 1/2) and (0, 1/2, 1/2), at 12 to 20 K, by neutron diffraction, on a powder (Zhao et al., arXiv:1301.5056, 2013).", "The measured ordered moment of its Fe atoms is 3.3 ± 0.1 μB, taking the structure to be a non-collinear two-k one, at 12 to 20 K, by neutron diffraction, on a powder (Zhao et al., arXiv:1301.5056, 2013).", "A real order can be non-collinear, or repeat over a longer distance than any of the few arrangements that are calculated.", "An ordered moment that is measured by neutrons includes the orbital part, and in an antiferromagnet is lowered by zero-point fluctuations of the spins, while a calculated one is the spin within a sphere."], "ground_state": {"method": "r²SCAN", "program": "dft", "energy_above_hull_meV_per_atom": 23}, "notes_on_the_results": {"notes": ["By their coarse meshes of k-points, the list's energies can be several meV off.", "Spins are opposed in half of the Fe–Fe pairs at 2.84 Å and in half at 4.01 Å. The pairs that O bridges at over 140° are Fe–O–Fe at 4.01 Å (180°), all opposed.", "This is the lowest state found from nine collinear starts. The list's distances and energies, per Fe, are from rougher runs with fewer k-points, on the structure relaxed from parallel spins. With the full k-points, and relaxed only where that promised a gain, this state lies 57 meV per Fe below parallel spins. Relaxing this order promised next to no gain, so its structure is the one to which the parallel start relaxed. The list leaves out further states, from −11.0 up. In the list, the state at 0 is a metal.", "Without a U, the gap in r²SCAN of a compound with moments on an open d shell can be several times too narrow."]}}